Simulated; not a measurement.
{"formula": "Mg2MnSbO6", "space_group": "P1", "property": "altermagnetism and spin splitting", "method": {"name": "r²SCAN+U (U = 1.7 eV on Mn)", "program": "dft", "known_error": "Its classing of a given order agreed with a second analysis for all 137 antiferromagnets in our tests, so it is as sure as the calculated order and structure."}, "notes": ["These values belong to the calculated collinear order, which may well not be the real one, and another order would have others.", "In the calculated order, spins are opposed in all of the Mn–Mn pairs at 5.06 Å and in none at 5.17 Å. The real crystal's pattern can be another.", "The values leave out spin–orbit coupling.", "The remaining notes are on the crystal's structure and ground state.", "In our tests on oxides, the gap in r²SCAN with a U missed measured ones by 0.5 eV on average, and was about as often too wide as too narrow.", "r²SCAN+U can choose the wrong magnetic order, or give one to a crystal that really has none."], "caution": "The crystal's structure or ground state is in some doubt; see the notes after the results.", "structure": {"cell": {"a": 5.055, "b": 5.168, "c": 5.387, "alpha": 62.7, "beta": 89.8, "gamma": 61.85}, "sites": [["Mg", "1a", 0, 0, 0], ["Mg", "1a", 0.489, 0.0121, 0.4915], ["Mn", "1a", 0.2791, 0.4364, 0.8679], ["Sb", "1a", 0.7853, 0.427, 0.3775], ["O", "1a", 0.0717, 0.2542, 0.1622], ["O", "1a", 0.1757, 0.2538, 0.6681], ["O", "1a", 0.4016, 0.5271, 0.1578], ["O", "1a", 0.5609, 0.5343, 0.6638], ["O", "1a", 0.6958, 0.8909, 0.1874], ["O", "1a", 0.8801, 0.9565, 0.654]], "relaxed_in": "r²SCAN+U (U = 1.7 eV on Mn)", "starting_structure": "a calculated one from the Alexandria database"}, "values": {"is_altermagnet": false, "largest_spin_moment_within_a_sphere_μB": 3.35}, "ground_state": {"method": "r²SCAN+U", "program": "dft", "energy_above_hull_meV_per_atom": 30, "magnetic_order": "antiferromagnetic"}, "notes_on_the_results": {"notes": ["It isn't an altermagnet, since a translation takes one spin's atoms to the other's, which makes the two spins' bands the same at every k-point. None of the orders that were searched is one.", "The remaining notes are on the crystal's structure and ground state.", "Learned potentials relaxed some other structures of this formula and put them higher, and DFT didn't calculate them, so one may still be lower."]}}